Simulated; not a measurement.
{"series": "elimination from an adsorbed fragment, as the crystal changes (reaction: GeH₂* → Ge* + H₂(g); face: (001)-2×1; cover of the other sites: H; site: the two atoms of one dimer, bridged)", "what_changes": "the crystal", "about": "These values are gathered from the members' own records, and the series may have further members that aren't given here. A pair of members is compared in the methods that have both. The methods disagree on it if two put it in opposite orders, each by more than any stated margin, and it's otherwise too close to tell if one is within that margin. Signs are counted likewise. A percentage is null where the mean size is within the margin. Agreement between methods doesn't show that they're right.", "quantities": [{"quantity": "the reaction energy, in eV", "methods_and_checks": [{"for": ["Ge, bridging the two atoms of one dimer (Ge and Ge)"], "about": "Plane-wave PAW DFT on slabs in the DFT code, with no zero-point terms. A learned potential proposed the structures, r²SCAN+rVV10 converged them, and any other method is a single point on those. This sort of step hasn't been checked against measurements. Where 17 of our saddles' energies from the gas were set against experiments, mostly for small molecules on silicon and metals, r²SCAN+rVV10 was off by 0.38 eV on average (70% of their mean size), and too low in 16. On the same structures the error was 0.30 eV (55%) in rev-vdW-DF2, 0.28 eV (51%) in RPBE. RPBE has no dispersion term, so can put a state that dispersion binds, as it does a large adsorbed molecule, far too high. The methods' agreement is therefore also counted without it. A value “on a cluster” is a hybrid's on the slab, corrected to the named method on a cluster that is cut from it, and so isn't independent of that hybrid's."}, {"for": ["Si, bridging the two atoms of one dimer (Si and Si)"], "about": "Plane-wave PAW DFT on slabs in the DFT code, with no zero-point terms. A learned potential proposed the structures, r²SCAN+rVV10 converged them, and any other method is a single point on those. This sort of step hasn't been checked against measurements. Where 17 of our saddles' energies from the gas were set against experiments, mostly for small molecules on silicon and metals, r²SCAN+rVV10 was off by 0.38 eV on average (70% of their mean size), and too low in 16. On the same structures the error was 0.30 eV (55%) in rev-vdW-DF2, 0.28 eV (51%) in RPBE. RPBE has no dispersion term, so can put a state that dispersion binds, as it does a large adsorbed molecule, far too high. The methods' agreement is therefore also counted without it."}], "members": [{"member": "Ge, bridging the two atoms of one dimer (Ge and Ge)", "note": "Its own record lists a doubt.", "r²SCAN+rVV10": 0.73, "CCSD(T) on a cluster": 0.57, "HSE06-D3(BJ)": 0.69, "rev-vdW-DF2": 0.32, "RPBE": 0.28, "ωB97M-V on a cluster": 0.72}, {"member": "Si, bridging the two atoms of one dimer (Si and Si)", "r²SCAN+rVV10": 1.0, "HSE06-D3(BJ)": 1.01, "rev-vdW-DF2": 0.66, "RPBE": 0.59}], "agreement": {"margin": 0.03, "all methods but CCSD(T) on a cluster and RPBE and ωB97M-V on a cluster": {"on_each_member's_sign": {"agree": 2, "disagree": 0}, "on_each_pair's_order": {"agree": 1, "disagree": 0}}, "all methods": {"on_each_member's_sign": {"agree": 2, "disagree": 0}, "on_each_pair's_order": {"agree": 1, "disagree": 0}}, "HSE06-D3(BJ) against r²SCAN+rVV10": {"on_each_member's_sign": {"agree": 2, "disagree": 0}, "on_each_pair's_order": {"agree": 1, "disagree": 0}, "mean_difference": -0.015, "mean_absolute_difference_as_percent_of_the_mean_size": 2.9, "mean_absolute_difference_in_changes_between_members_as_percent_of_their_mean_size": 18.5}, "rev-vdW-DF2 against r²SCAN+rVV10": {"on_each_member's_sign": {"agree": 2, "disagree": 0}, "on_each_pair's_order": {"agree": 1, "disagree": 0}, "mean_difference": -0.375, "mean_absolute_difference_as_percent_of_the_mean_size": 43.4, "mean_absolute_difference_in_changes_between_members_as_percent_of_their_mean_size": 25.9}, "RPBE against r²SCAN+rVV10": {"on_each_member's_sign": {"agree": 2, "disagree": 0}, "on_each_pair's_order": {"agree": 1, "disagree": 0}, "mean_difference": -0.43, "mean_absolute_difference_as_percent_of_the_mean_size": 49.7, "mean_absolute_difference_in_changes_between_members_as_percent_of_their_mean_size": 14.8}}}]}